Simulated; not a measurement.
{"film": "amorphous In–Ga–Zn oxide (In:Ga:Zn = 1:3:2)", "defect": "one added H", "series": "Added H atoms in amorphous In–Ga–Zn oxide (In:Ga:Zn = 1:3:2), from site to site", "method": "Plane-wave PAW DFT in our DFT code, at the one k-point (¼, ¼, ¼) and at the film's own fixed lattice. r²SCAN found the structures, with the middle of a smooth cutoff at 330 eV in the searches and then at 540 eV. HSE06, DD-PBE0 and HISS are single points at those structures, at 510 eV. DD-PBE0 has 1/ε∞ = 0.294 of exact exchange, by the film's calculated ε∞, and HISS is a double range-separated hybrid. An even number of electrons was relaxed without spin, and then tested for a lower magnetic state in r²SCAN, but in the hybrids only at saddles with a narrow gap. \"HSE06, relaxed\" is no single point, but has each structure converged again in HSE06. At each charge DFT relaxed starting structures about the site, and for a full shell that stayed there a learned potential proposed more. The lowest form at the site was taken, which needn't be the lowest in the cell. Where hops were searched, it then settled, step by step, into any lower minimum that it reaches with its electrons kept, either over less than 0.2 eV or, if that minimum is no hop away, by a way no higher than its lowest hop. Values are for the settled form unless they say otherwise. H was searched throughout one sphere, of radius 3.5 Å about an O, so its forms lie at different places. At +1 it's a hydroxyl. At −1 it was searched as H⁻ on metal, and separately as a hydroxyl beside two electrons that metals trap within 4.2 Å of the H, and a level takes the lower of those in each method unless it says otherwise. That second search mostly began by drawing two metals together as the O between them made way. It had no learned potential, hops or settling, so how fast its form arises is unknown, and charge 0 wasn't started from it. A formation energy has the Fermi level at the conduction edge, counts O from ½O₂ and H from ½H₂ at rest, and has Kumagai and Oba's correction for a charge's images. A level (q/q′) is the Fermi level at which those charges tie. Levels are counted from the same method's conduction edge in the perfect cell, with its atoms at rest, so a negative one is in the gap and a positive one in the band. That edge is at Γ, from a 2×2×2 mesh. Electrons that spread over more than a quarter of the atoms are the band's, and give no value. Atoms' shares and charges, lengths and harmonic wavenumbers are r²SCAN's. A free energy adds the ideal gas and three modes for each atom that comes or goes, and no other change in the film's vibrations or edges. To see whether the glass itself had relaxed, each full shell's form was undone, with any missing O put back in the best of up to 25 holes. A form one hop away wasn't, and may include such a gain. It's the end of one of the lowest few hops, and others may end lower. In, Ga and Zn count as bonded to O within 2.65, 2.35 and 2.5 Å, and to H within 2.45, 2.2 and 2.25. A bond to O is broken or made if it passes that by 0.15 Å on both sides. Coordinates are in Å from the O, the vacant site, the H or the middle of two H.", "film's_making": "The film is modelled by 8 cubic, periodic and stoichiometric cells of 168 atoms, with no surface and no hydrogen of their own. A learned potential cooled each from a melt, at 10 K/ps from 1,900 to 700 K, at no pressure. r²SCAN relaxed the cells to zero pressure, though a cube keeps a shear stress of about 1 GPa, and aged them: it put a vacancy (neutral, and +2) or a proton at each O, or a hydride beside each metal atom, relaxed, undid that and relaxed again, and kept any form that was over 0.04 eV lower with no O–O or metal–metal bond. A wider search can still find lower ones. A sputtered or ALD film isn't made so, and its structure may differ.", "known_errors": "At 34 sites r²SCAN's search was repeated with twice the effort and another seed. Of their 60 forms, 49 kept their energy within 0.05 eV. Seven came out lower, by up to 0.4 eV (about 30% of r²SCAN's gap), and four higher, by up to 0.75. Forms in five compositions were relaxed again in cells eight times as large, in r²SCAN at the lower cutoff and with no new search. Some bare vacancies then gave their electrons to the band, and fell by 0.4 to 1.5 eV (30% of r²SCAN's gap or more), so the small cell can hold forms that a film wouldn't. They were all three neutral ones whose filled level lay within 0.3 eV of the conduction edge, three of 13 from there to 0.7, and seven of nine at +1 within 0.6, but none of 13 deeper forms. With electrons kept at the defect, 39 levels moved by 0.05 eV (root mean square; 4% of that gap), and 81 formation energies by 0.06, but 20 others, in which more than five atoms move over 0.5 Å, by 0.18 (15%). At the same structures, 16 r²SCAN levels differed in VASP by 0.04 eV, and 40 formation energies by 0.07 (root mean squares; 3 and 5% of the gap). From each method's conduction edge, 29 levels lay on average 0.57 eV higher in r²SCAN than in the RPA with G₀W₀'s edge, and 0.40 higher in HSE06 (19 and 14% of G₀W₀'s gap). DD-PBE0's and HISS's differed from the RPA's by 2 and 5% of it (root mean squares), though their gaps are 17% wider. Those tests were made before the hydroxyl was searched at −1. With about twice the starts its energy stayed within 0.05 eV at 17 of 24 sites, fell at six, by up to 0.3 eV (about 25% of r²SCAN's gap), and rose at one, by 0.4. A site then also starts from the whole cell's other minima, which lowered about one in eight, by a median of 0.3 eV and up to 1.2. Others may be missed by as much. In cells eight times as large, 20 forms with two electrons trapped beside one H were relaxed again too. Five of the nine whose filled level lay over r²SCAN's conduction edge or within 0.3 eV of it gave them to the band, but none of 11 deeper ones. With their electrons kept, their levels moved by 0.05 eV (root mean square; 3% of r²SCAN's gap). With the hydroxyl, 13 r²SCAN levels differed in VASP by 0.02 eV (2% of the gap), and 11 lay on average 0.57 eV over the RPA's, HSE06's 0.36 over, DD-PBE0's 0.04 under and HISS's 0.06 over (19, 12, 1 and 2% of G₀W₀'s gap). The correction for images puts its whole charge at the H, which by a model of two point charges lowers its level by about 0.02 eV.", "lab_check": "We found no measured thermodynamic level or formation energy of this defect in an amorphous film, so those and their trends with composition are unchecked. r²SCAN and HSE06 make H a shallow donor in crystalline ZnO, In₂O₃ and β-Ga₂O₃, as H or muonium is observed to be, while DD-PBE0 and HISS put its (+1/−1) level 0.3 eV under β-Ga₂O₃'s conduction edge. In dense amorphous InGaZnO₄ each method makes the lowest H⁺ stabler than the lowest H⁻ up to the conduction edge, in all eight cells, and in HSE06 no neutral atom was stable at any of 58 sites, as measured carriers and muons imply. A hydroxyl beside two trapped electrons, which was searched after that check, is stabler than the cell's lowest H⁺ at the edge in one of them in DD-PBE0 and HISS, and in none in r²SCAN or HSE06. With no bar set, H⁻'s filled level there (at the 50 or so sites where it stood out from the valence band) was on average 27% shallower in HSE06 than a measured state that grows with H but may be OH's, and 3 to 6% deeper in HISS and DD-PBE0. Five of hydrogen's harmonic wavenumbers in crystalline ZnO and In₂O₃ were 5.3% from measured ones in r²SCAN (root mean square, with the stretches' anharmonicity taken out), which just misses our bar of 5%. HSE06's gap of amorphous InGaZnO₄ is 21% under measured ones, and DD-PBE0's and HISS's are 8 to 9% over.", "cell": {"atoms": "In12 Ga36 Zn24 O96", "side_Å": 12.93, "film's_density_g/cm³": 5.48}, "site": "cell 7, site 104, an O that was chosen at random, apart from its cell's others", "cell's_gap_eV": {"r²SCAN": 1.64, "HSE06": 2.83, "DD-PBE0": 3.98, "HISS": 3.75, "HSE06, relaxed": 2.88}, "calculated_static_permittivity_in_the_correction": 11.3, "charges": [{"charge": "+1", "starting_structures": "57, of which 15 went to another place or bonding", "hydrogen_is": "a hydroxyl", "hydrogen": [{"nearest_O_Å": 0.975, "next_O_Å": 2.18, "between_those_O_Å": 3.13, "nearest_O's_metals": "Ga at 1.91 Å (4 O), Zn at 2.02 Å (4 O), In at 2.53 Å (5 O)", "Bader_charge_e": 0.61}], "from_the_chosen_site_Å": 3.49, "film's_change": {"furthest_move": "O by 0.34 Å"}, "atoms_within_3.5_Å_xyz": "H 0.00 0.00 0.00; O -0.17 -0.50 0.82; O 0.52 1.52 -1.47; Ga -2.04 -0.87 0.89; Zn 1.61 -1.36 1.25; O 1.34 -1.29 -1.60; O -2.62 -0.09 -0.70; O 1.30 1.72 1.88; O -1.46 2.48 0.54; Ga 1.61 0.32 -2.44; In -0.54 1.17 2.69; In 0.91 2.85 0.20; Ga -0.07 -2.28 -2.26; O -2.44 0.41 2.13; Ga -2.81 1.78 -0.59", "H's_wavenumbers_cm⁻¹": [3569, 1062, 674], "formation_energy_eV": {"r²SCAN": -0.62, "HSE06": -0.4, "DD-PBE0": 0.06, "HISS": -0.08, "HSE06, relaxed": -0.37}, "of_which_the_images'_correction_in_r²SCAN_eV": 0.15, "to_add_for_a_free_energy_eV": {"for its H, against 0.05 bar of H₂": {"100 °C": 0.44}}}, {"charge": "0", "searched_without": "any start from the hydroxyl beside trapped electrons, which with one electron may be a form too, and the lowest", "starting_structures": "2, of which 2 gave electrons to the conduction band", "no_form": "r²SCAN found none here, and the hybrids weren't tried."}, {"charge": "−1", "searched_as": "H⁻ on metal", "starting_structures": "45, of which 12 went to another place or bonding and 1 gave electrons to the conduction band", "hydrogen_is": "H on metal", "hydrogen": [{"nearest_O_Å": 2.451, "its_metals": "Ga at 1.75 Å (4 O), Zn at 1.81 Å (4 O)", "Bader_charge_e": -0.49}], "from_the_chosen_site_Å": 2.67, "film's_change": {"furthest_move": "O by 0.73 Å", "move_over_0.5_Å": "1 O", "bonds_made": "1 Ga–O and 1 Zn–O"}, "atoms_within_3.5_Å_xyz": "H 0.00 0.00 0.00; Ga 1.08 0.64 -1.22; Zn 0.55 -1.68 0.35; O 1.46 -1.27 -1.50; O -0.32 1.51 -2.12; O 1.95 1.75 -0.03; O 1.50 -1.13 2.03; Zn -2.10 1.26 -1.34; O -1.19 -2.54 0.25; In 2.26 0.76 1.67; O -1.18 0.38 2.71; O -3.01 -0.32 -0.75; Ga -2.21 -1.87 -1.19; O -2.05 2.44 0.34; Ga -2.11 1.82 2.10", "H's_wavenumbers_cm⁻¹": [1292, 1148, 696], "highest_filled_Kohn–Sham_level_with_over_8%_on_H,_where_near_or_over_the_valence_edge_eV": {"r²SCAN": -1.41, "HSE06": -2.41, "DD-PBE0": -3.51, "HISS": -3.22, "HSE06, relaxed": -2.41}, "formation_energy_eV": {"r²SCAN": 1.14, "HSE06": 1.02, "DD-PBE0": 0.57, "HISS": 0.83, "HSE06, relaxed": 0.99}, "of_which_the_images'_correction_in_r²SCAN_eV": 0.12, "a_lower_form_one_hop_away": {"hop": "H moves among the metals", "barrier_in_r²SCAN_eV": 0.56, "formation_energy_eV": {"r²SCAN": 1.09, "HSE06": 0.91, "DD-PBE0": 0.42, "HISS": 0.54}}, "to_add_for_a_free_energy_eV": {"for its H, against 0.05 bar of H₂": {"100 °C": 0.31, "250 °C": 0.43}}}, {"charge": "−1", "searched_as": "a hydroxyl beside two trapped electrons", "starting_structures": "90, of which 10 gave electrons to the conduction band and 25 went to another place or bonding", "hydrogen_is": "a hydroxyl", "hydrogen": [{"nearest_O_Å": 0.988, "next_O_Å": 1.63, "between_those_O_Å": 2.61, "nearest_O's_metals": "Ga at 1.91 Å (5 O), Zn at 2.38 Å (5 O), In at 2.44 Å (4 O)", "Bader_charge_e": 0.61}], "trapped_electrons": {"in_a_bond_whose_level_is_mixed_with_r²SCAN's_highest_valence_state,_or_lies_under_it": "In with 4 O (and gains 0.53 e), Ga with 3 O (and gains 0.59 e)", "closest_of_those_metals": "In–Ga at 2.57 Å, against 3.30 in the perfect film"}, "from_the_chosen_site_Å": 3.46, "film's_change": {"furthest_move": "O by 2.41 Å", "move_over_0.5_Å": "1 O, 2 Zn and 1 In", "bonds_broken": "1 Ga–O and 1 Zn–O", "bonds_made": "1 Ga–O and 3 Zn–O"}, "atoms_within_3.5_Å_xyz": "H 0.00 0.00 0.00; O -0.08 -0.69 0.70; O 0.11 1.21 -1.08; Ga -1.71 1.04 -1.34; Ga -1.88 -1.17 1.12; Zn 1.42 0.40 2.20; O -2.53 -0.52 -0.73; Zn 2.01 1.26 -1.29; In 1.83 -2.15 0.32; In -0.11 2.85 0.41; O 2.67 0.90 0.65; O 0.24 1.97 2.21; O -2.13 2.38 -0.15; O -0.37 -1.40 -2.91; O -2.35 0.30 2.30; O 1.75 -1.62 2.32; Ga 1.12 -2.29 -2.14", "H's_wavenumbers_cm⁻¹": [3194, 1212, 875], "trapped_electrons'_Kohn–Sham_level_eV": {"HSE06": -2.06, "DD-PBE0": -3.11, "HISS": -2.75, "HSE06, relaxed": -2.08}, "formation_energy_eV": {"r²SCAN": 0.29, "HSE06": 0.18, "DD-PBE0": -0.23, "HISS": 0.1, "HSE06, relaxed": 0.15}, "of_which_the_images'_correction_in_r²SCAN_eV": 0.1, "to_add_for_a_free_energy_eV": {"for its H, against 0.05 bar of H₂": {"100 °C": 0.45}}, "relaxed_at_+1,_in_r²SCAN_at_the_lower_cutoff": {"over_the_form_given_at_+1_eV": 0.37, "film's_furthest_atom_from_its_first_place_Å": 0.7}}], "level_(+1/−1)_from_the_conduction_edge_eV": {"r²SCAN": 0.45, "HSE06": 0.29, "DD-PBE0": -0.14, "HISS": 0.09, "HSE06, relaxed": 0.26}, "that_level_with_each_form_at_−1_eV": {"searched as H⁻ on metal": {"r²SCAN": 0.88, "HSE06": 0.71, "DD-PBE0": 0.26, "HISS": 0.46, "HSE06, relaxed": 0.68}, "searched as a hydroxyl beside two trapped electrons": {"r²SCAN": 0.45, "HSE06": 0.29, "DD-PBE0": -0.14, "HISS": 0.09, "HSE06, relaxed": 0.26}}, "that_level_with_the_lower_forms_one_hop_away_eV": {"r²SCAN": 0.45, "HSE06": 0.29, "DD-PBE0": -0.14, "HISS": 0.09, "HSE06, relaxed": 0.26}, "stable_charge_at_the_conduction_edge,_before_any_hop": {"r²SCAN": "+1", "HSE06": "+1", "DD-PBE0": "−1", "HISS": "+1", "HSE06, relaxed": "+1"}, "those_methods_agree_on_it": false, "note_on_the_runs": "A run of rough relaxations has up to four, with the time of all and the steps of the longest.", "run_times": ["rough r²SCAN relaxations of a search, in our DFT code, 31 runs (168 to 169 atoms): 57 to 653 s each on 8 vCPUs (AMD EPYC).", "relaxations with a learned potential, and not DFT, 2 runs (169 atoms): 6 to 7 s each on one shared H100.", "r²SCAN relaxation and single point, in our DFT code, 3 runs (169 atoms): 192 to 375 s each on 8 vCPUs (AMD EPYC, Intel Xeon).", "single points in HSE06, DD-PBE0, HISS, with the search for lower states, in our DFT code, 3 runs (168 to 169 atoms): 38 to 56 s each on one H200.", "HSE06 relaxation and single point, in our DFT code, 3 runs (168 to 169 atoms): 27 to 30 s each on one H200.", "r²SCAN force constants by finite differences, in our DFT code, 3 runs (169 atoms): 218 to 637 s each on 8 vCPUs (AMD EPYC, Intel Xeon).", "the molecule H₂ in each method, in our DFT code (2 atoms): 68 s on one H200.", "rough r²SCAN relaxations of a search, in our DFT code, 26 runs (168 to 169 atoms): 186 to 3,430 s each on 4 vCPUs (AMD EPYC, Intel Xeon).", "single points in HSE06, DD-PBE0, HISS, with the search for lower states, in our DFT code (169 atoms): 46 s on one H100.", "HSE06 relaxation and single point, in our DFT code (169 atoms): 30 s on one H100.", "rough r²SCAN relaxations of a search, in our DFT code (168 atoms): 10 s on one H200.", "r²SCAN relaxation and single point, in our DFT code (168 atoms): 14 s on one H200.", "single points in r²SCAN, HSE06, DD-PBE0, HISS, with the search for lower states, in our DFT code (168 atoms): 137 s on one H200.", "single points in HSE06, with the search for lower states, in our DFT code (168 atoms): 41 s on one H200."]}